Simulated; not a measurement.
{"material": "SrZr₀.₅Sn₀.₅O₃/KTaO₃ on SrZr₀.₅Sn₀.₅O₃(001)", "family": "junctions of perovskite oxides", "design": {"substrate": "SrZr0.5Sn0.5O3", "face": "001", "first": "SrZr0.5Sn0.5O3", "second": "KTaO3"}, "junction": "SrZr₀.₅Sn₀.₅O₃/KTaO₃ on SrZr₀.₅Sn₀.₅O₃(001)", "structure": "perovskite", "substrate": "SrZr₀.₅Sn₀.₅O₃", "face": "(001)", "method": {"program": "dft", "version": "0.2.0 for most permittivities and relaxations of superlattices", "settings": "PAW at 520 eV. Each layer is relaxed in r²SCAN as a strained bulk crystal. Its band edges are those of a dielectric-dependent hybrid, which is PBE0 with its share of exact exchange set once to the inverse of the layer's electronic permittivity in r²SCAN. r²SCAN adds the shifts from a finer k-mesh and from spin–orbit coupling. The potentials at the atoms of an r²SCAN superlattice line up the two layers, whose middles are held while the interfaces relax, and the barriers are the mean of its two interfaces'."}, "check_against_measurements": {"summary": "The barrier for holes was compared with five measured junctions (Schafranek et al., 2011; Treske et al., 2015; Baniecki et al., 2017; Kim et al., 2019; Hoffmann et al., 2026), which are too few for a verdict. Two of the five are photoemission values that their authors think 0.3 and 0.4 eV too small, and two more junctions were left out since laboratories disagree. Its mean error was 0.58 eV in a value, more than the measured values' mean size of 0.34 eV, and 0.43 eV in a change between two junctions, which beats predicting no change (0.73 eV) only through one of the five. Two barriers calculated as 1.1 eV were measured as 0.16 and 0.30 eV, and one calculated as −0.54 eV as 0.15 eV. HSE06, which hadn't been chosen beforehand, did better on the same five, with 0.37 eV in a value and 0.16 eV in a change. The barrier for electrons did worse than predicting no change, with a mean error of 1.2 eV on six junctions, whose values were derived from valence offsets and gaps, or from tunnelling fits that their authors call underestimates (Kim et al., 2017 and 2019; Cho et al., 2021). Alloys and the gaps are unchecked.", "properties": {"barrier for holes": {"bar": "missed, with too few cases, an error in a change of 0.43 eV, against a bar of 0.35 and 0.73 for predicting no change, and an error in a value of 0.58 eV, against a bar of 0.17", "least_change_taken_as_resolved": "0.75 eV"}}, "failed": {"barrier for electrons": "an error in a change of 0.83 eV, against a bar of 0.13 and 0.27 for predicting no change"}}, "warnings": "An alloy is one small ordered cell, the interfaces are undoped, and the atoms don't vibrate. Whether a layer could be grown, or would relax its strain, separate or take another structure, is untested. Each bulk layer keeps a centre of inversion, so a ferroelectric is calculated unpolarised. The superlattice's free planes can polarise. In five junctions with a titanate, barring their moves in the plane changed the r²SCAN line-up by up to 0.05 eV. Relaxed in the DFT code's r²SCAN, eleven alloys' lattice constants lay from 0.1% below to 0.8% above the interpolated ones, so an alloy's strains can be out by that much. Two B cations in equal amounts are in rock-salt order, whose gap may be far from a random alloy's. The layers share an AO plane at one interface and a BO₂ plane at the other, and the barriers are the mean of the two. Those planes leave no charge even where the cations' valences differ, so any electron gas is left out.", "definitions": "The barrier for electrons is the second layer's conduction edge less the first's, and that for holes is the first's valence edge less the second's. Of the four methods, the last is the result, and the only one that the check against measurements speaks of. The substrate only sets the lattice in the plane. Strain is positive under tension, against a lattice that in an alloy is interpolated linearly between calculated ones.", "barriers_from_the_first_layer_into_the_second_eV": {"r²SCAN": {"electrons": -2.122, "holes": -0.292}, "HSE06": {"electrons": -2.16, "holes": -0.38}, "dielectric-dependent hybrid": {"electrons": -2.305, "holes": -0.669}, "that hybrid with spin–orbit coupling": {"electrons": -2.446, "holes": -0.666}}, "calculated_alignment": "straddling (type I)", "layers": [{"material": "SrZr₀.₅Sn₀.₅O₃", "is_an_ordered_model_of_an_alloy": true, "strains_along_the_cell_vectors_in_the_plane_percent": [0.0, 0.0], "principal_strains_in_the_plane_percent": [0.0, 0.0], "strain_along_the_growth_percent": -0.05, "mean_bonds_A": {"Zr–O": 2.089, "Sn–O": 2.063}, "mean_B_O_B_angles_degrees": {"in the plane": 158.5, "across the plane": 158.0}, "electronic_permittivity_r2scan": 4.01, "share_of_exact_exchange": 0.249, "orbitals_of_the_edges_r2scan": {"valence": {"O 2p": 0.987}, "conduction": {"O 2s": 0.121, "O 2p": 0.113, "Zr 5s": 0.013, "Zr 4d": 0.431, "Sn 5s": 0.32}}, "gap_eV": {"r²SCAN": 4.879, "HSE06": 5.948, "dielectric-dependent hybrid": 6.7, "that hybrid with spin–orbit coupling": 6.703}, "structure_before_relaxing_A": {"symbols": ["O", "O", "O", "O", "O", "O", "O", "O", "O", "O", "O", "O", "Zr", "Sn", "Sn", "Zr", "Sr", "Sr", "Sr", "Sr"], "cell": [[5.768, 0.0, 0.0], [0.0, 5.768, 0.0], [0.0, 0.0, 8.157]], "positions": [[1.2978, 1.5862, -0.20393], [4.1818, 1.2978, 0.20393], [1.5862, 4.4702, -0.20393], [4.4702, 4.1818, 0.20393], [0.288394, 0.0, 2.03925], [2.595606, 2.884, 2.03925], [1.2978, 1.5862, 4.28243], [4.1818, 1.2978, 3.87457], [1.5862, 4.4702, 4.28243], [4.4702, 4.1818, 3.87457], [-0.288394, 0.0, 6.11775], [3.172394, 2.884, 6.11775], [0.0, 0.0, 0.0], [2.884, 2.884, 0.0], [0.0, 0.0, 4.0785], [2.884, 2.884, 4.0785], [2.884, 0.0, 2.03925], [0.0, 2.884, 2.03925], [2.884, 0.0, 6.11775], [0.0, 2.884, 6.11775]]}, "structure_after_relaxing_A": {"symbols": ["O", "O", "O", "O", "O", "O", "O", "O", "O", "O", "O", "O", "Zr", "Sn", "Sn", "Zr", "Sr", "Sr", "Sr", "Sr"], "cell": [[5.768, 0.0, 0.0], [0.0, 5.768, 0.0], [-0.006805, 0.0, 8.152846]], "positions": [[1.263969, 1.632465, 7.862575], [4.131867, 1.267643, 0.286147], [1.629328, 4.500357, 7.8667], [4.497226, 4.135535, 0.290272], [0.38661, 0.079028, 2.051877], [2.493987, 2.963028, 2.024547], [1.244465, 1.616357, 4.36257], [4.151371, 1.251535, 3.786151], [1.609824, 4.516465, 4.366695], [4.51673, 4.151643, 3.790277], [5.374585, -0.079028, 6.10097], [3.267208, 2.804972, 6.1283], [-0.0, -0.0, 0.0], [2.884, 2.884, -0.0], [-0.003402, -0.0, 4.076423], [2.880598, 2.884, 4.076423], [2.913039, -0.14629, 2.034009], [-0.032441, 2.73771, 2.042415], [2.848156, 0.14629, 6.118838], [0.025637, 3.03029, 6.110432]]}}, {"material": "KTaO₃", "is_an_ordered_model_of_an_alloy": false, "strains_along_the_cell_vectors_in_the_plane_percent": [2.22, 2.22], "principal_strains_in_the_plane_percent": [2.22, 2.22], "strain_along_the_growth_percent": -0.75, "mean_bonds_A": {"Ta–O": 2.02}, "mean_B_O_B_angles_degrees": {"in the plane": 180.0, "across the plane": 180.0}, "electronic_permittivity_r2scan": 4.98, "share_of_exact_exchange": 0.201, "orbitals_of_the_edges_r2scan": {"valence": {"O 2p": 1.0}, "conduction": {"Ta 5d": 1.0}}, "gap_eV": {"r²SCAN": 2.466, "HSE06": 3.407, "dielectric-dependent hybrid": 3.726, "that hybrid with spin–orbit coupling": 3.592}, "structure_before_relaxing_A": {"symbols": ["O", "O", "O", "O", "O", "O", "O", "O", "O", "O", "O", "O", "Ta", "Ta", "Ta", "Ta", "K", "K", "K", "K"], "cell": [[5.768, 0.0, 0.0], [0.0, 5.768, 0.0], [0.0, 0.0, 7.875784]], "positions": [[1.2978, 1.5862, -0.196905], [4.1818, 1.2978, 0.196905], [1.5862, 4.4702, -0.196905], [4.4702, 4.1818, 0.196905], [0.288385, 0.0, 1.968946], [2.595615, 2.884, 1.968946], [1.2978, 1.5862, 4.134796], [4.1818, 1.2978, 3.740987], [1.5862, 4.4702, 4.134796], [4.4702, 4.1818, 3.740987], [-0.288385, 0.0, 5.906838], [3.172385, 2.884, 5.906838], [0.0, 0.0, 0.0], [2.884, 2.884, 0.0], [0.0, 0.0, 3.937892], [2.884, 2.884, 3.937892], [2.884, 0.0, 1.968946], [0.0, 2.884, 1.968946], [2.884, 0.0, 5.906838], [0.0, 2.884, 5.906838]]}, "structure_after_relaxing_A": {"symbols": ["O", "O", "O", "O", "O", "O", "O", "O", "O", "O", "O", "O", "Ta", "Ta", "Ta", "Ta", "K", "K", "K", "K"], "cell": [[5.768, 0.0, 0.0], [0.0, 5.768, 0.0], [0.0, 0.0, 7.92047]], "positions": [[1.442008, 1.441992, 7.920474], [4.326008, 1.442008, -4e-06], [1.441992, 4.325992, 7.920474], [4.325992, 4.326008, -4e-06], [5e-06, -3e-06, 1.980118], [2.883995, 2.883997, 1.980118], [1.442008, 1.441992, 3.960231], [4.326008, 1.442008, 3.960239], [1.441992, 4.325992, 3.960231], [4.325992, 4.326008, 3.960239], [5.767995, 3e-06, 5.940353], [2.884005, 2.884003, 5.940353], [-0.0, 0.0, 0.0], [2.884, 2.884, 0.0], [-0.0, 0.0, 3.960235], [2.884, 2.884, 3.960235], [2.884008, -5e-06, 1.980118], [-8e-06, 2.883995, 1.980118], [2.883992, 5e-06, 5.940353], [8e-06, 2.884005, 5.940353]]}}], "superlattice": {"thicknesses_A": {"KTaO₃": 21.8, "SrZr₀.₅Sn₀.₅O₃": 26.5}, "atoms_held": [1, 3, 6, 8, 11, 14, 17, 20, 23, 26, 29, 31, 34, 36, 39, 42, 45, 48, 51, 53, 56, 59, 63, 66, 70, 73, 76, 79, 82, 85, 89, 92, 95, 98, 102, 105, 108, 111, 115, 118], "structure_before_relaxing_A": {"symbols": ["O", "O", "O", "O", "O", "O", "O", "O", "O", "O", "O", "O", "O", "O", "O", "O", "O", "O", "O", "O", "O", "O", "O", "O", "O", "O", "O", "O", "O", "O", "O", "O", "O", "Ta", "Ta", "Ta", "Ta", "Ta", "Ta", "Ta", "Ta", "Ta", "Ta", "Ta", "K", "K", "K", "K", "K", "K", "K", "K", "K", "K", "K", "O", "O", "O", "O", "O", "O", "O", "O", "O", "O", "O", "O", "O", "O", "O", "O", "O", "O", "O", "O", "O", "O", "O", "O", "O", "O", "O", "O", "O", "O", "O", "O", "O", "O", "O", "O", "O", "O", "O", "Zr", "Zr", "Zr", "Sn", "Sn", "Sn", "Sn", "Sn", "Sn", "Sn", "Zr", "Zr", "Zr", "Sr", "Sr", "Sr", "Sr", "Sr", "Sr", "Sr", "Sr", "Sr", "Sr", "Sr", "Sr", "Sr"], "cell": [[5.768, 0.0, 0.0], [0.0, 5.768, 0.0], [-0.022116, 0.0, 48.278042]], "positions": [[1.442008, 1.441992, 4e-06], [1.442008, 1.441992, 7.920474], [1.442008, 1.441992, 15.840944], [4.326008, 1.442008, 7.920466], [4.326008, 1.442008, 15.840936], [1.441992, 4.325992, 4e-06], [1.441992, 4.325992, 7.920474], [1.441992, 4.325992, 15.840944], [4.325992, 4.326008, 7.920466], [4.325992, 4.326008, 15.840936], [5e-06, 5.767997, 1.980118], [5e-06, 5.767997, 9.900588], [5e-06, 5.767997, 17.821058], [2.883995, 2.883997, 1.980118], [2.883995, 2.883997, 9.900588], [2.883995, 2.883997, 17.821058], [1.442008, 1.441992, 3.960231], [1.442008, 1.441992, 11.880701], [1.442008, 1.441992, 19.801171], [4.326008, 1.442008, 3.960239], [4.326008, 1.442008, 11.880709], [4.326008, 1.442008, 19.801179], [1.441992, 4.325992, 3.960231], [1.441992, 4.325992, 11.880701], [1.441992, 4.325992, 19.801171], [4.325992, 4.326008, 3.960239], [4.325992, 4.326008, 11.880709], [4.325992, 4.326008, 19.801179], [-5e-06, 3e-06, 5.940353], [-5e-06, 3e-06, 13.860823], [2.884005, 2.884003, 5.940353], [2.884005, 2.884003, 13.860823], [2.884005, 2.884003, 21.781293], [-0.0, -0.0, -0.0], [-0.0, -0.0, 7.92047], [-0.0, -0.0, 15.84094], [2.884, 2.884, 7.92047], [2.884, 2.884, 15.84094], [-0.0, -0.0, 3.960235], [-0.0, -0.0, 11.880705], [-0.0, -0.0, 19.801175], [2.884, 2.884, 3.960235], [2.884, 2.884, 11.880705], [2.884, 2.884, 19.801175], [2.884008, 5.767995, 1.980118], [2.884008, 5.767995, 9.900588], [2.884008, 5.767995, 17.821058], [-8e-06, 2.883995, 1.980118], [-8e-06, 2.883995, 9.900588], [-8e-06, 2.883995, 17.821058], [2.883992, 5e-06, 5.940353], [2.883992, 5e-06, 13.860823], [8e-06, 2.884005, 5.940353], [8e-06, 2.884005, 13.860823], [8e-06, 2.884005, 21.781293], [1.269073, 1.632465, 23.529233], [1.262268, 1.632465, 31.682079], [1.255463, 1.632465, 39.834925], [4.130166, 1.267643, 24.105651], [4.123361, 1.267643, 32.258497], [4.116556, 1.267643, 40.411343], [4.131867, 1.267643, 0.286147], [1.634432, 4.500357, 23.533358], [1.627627, 4.500357, 31.686204], [1.620822, 4.500357, 39.83905], [4.495525, 4.135535, 24.109776], [4.48872, 4.135535, 32.262622], [4.481915, 4.135535, 40.415468], [4.497226, 4.135535, 0.290272], [0.384909, 0.079028, 25.871381], [0.378104, 0.079028, 34.024227], [0.371299, 0.079028, 42.177073], [2.492286, 2.963028, 25.844051], [2.485481, 2.963028, 33.996897], [2.478676, 2.963028, 42.149743], [1.242764, 1.616357, 28.182074], [1.235959, 1.616357, 36.33492], [1.229154, 1.616357, 44.487766], [4.14967, 1.251535, 27.605655], [4.142865, 1.251535, 35.758501], [4.13606, 1.251535, 43.911347], [1.608123, 4.516465, 28.186199], [1.601318, 4.516465, 36.339045], [1.594513, 4.516465, 44.491891], [4.515029, 4.151643, 27.609781], [4.508224, 4.151643, 35.762627], [4.501419, 4.151643, 43.915473], [5.379689, 5.688972, 21.767628], [5.372884, 5.688972, 29.920474], [5.366079, 5.688972, 38.07332], [5.359274, 5.688972, 46.226166], [3.265507, 2.804972, 29.947804], [3.258702, 2.804972, 38.10065], [3.251897, 2.804972, 46.253496], [-0.001701, -0.0, 23.819504], [-0.008506, -0.0, 31.97235], [-0.015311, -0.0, 40.125196], [2.882299, 2.884, 23.819504], [2.875494, 2.884, 31.97235], [2.868689, 2.884, 40.125196], [2.884, 2.884, -0.0], [-0.005103, -0.0, 27.895927], [-0.011908, -0.0, 36.048773], [-0.018713, -0.0, 44.201619], [2.878897, 2.884, 27.895927], [2.872092, 2.884, 36.048773], [2.865287, 2.884, 44.201619], [2.911338, 5.62171, 25.853513], [2.904533, 5.62171, 34.006359], [2.897728, 5.62171, 42.159205], [5.733858, 2.73771, 25.861919], [5.727053, 2.73771, 34.014765], [5.720248, 2.73771, 42.167611], [2.85326, 0.14629, 21.785496], [2.846455, 0.14629, 29.938342], [2.83965, 0.14629, 38.091188], [2.832845, 0.14629, 46.244034], [0.023936, 3.03029, 29.929936], [0.017131, 3.03029, 38.082782], [0.010326, 3.03029, 46.235628]]}, "structure_after_relaxing_A": {"symbols": ["O", "O", "O", "O", "O", "O", "O", "O", "O", "O", "O", "O", "O", "O", "O", "O", "O", "O", "O", "O", "O", "O", "O", "O", "O", "O", "O", "O", "O", "O", "O", "O", "O", "Ta", "Ta", "Ta", "Ta", "Ta", "Ta", "Ta", "Ta", "Ta", "Ta", "Ta", "K", "K", "K", "K", "K", "K", "K", "K", "K", "K", "K", "O", "O", "O", "O", "O", "O", "O", "O", "O", "O", "O", "O", "O", "O", "O", "O", "O", "O", "O", "O", "O", "O", "O", "O", "O", "O", "O", "O", "O", "O", "O", "O", "O", "O", "O", "O", "O", "O", "O", "Zr", "Zr", "Zr", "Sn", "Sn", "Sn", "Sn", "Sn", "Sn", "Sn", "Zr", "Zr", "Zr", "Sr", "Sr", "Sr", "Sr", "Sr", "Sr", "Sr", "Sr", "Sr", "Sr", "Sr", "Sr", "Sr"], "cell": [[5.768, 0.0, 0.0], [0.0, 5.768, 0.0], [-0.022116, 0.0, 48.278042]], "positions": [[1.41444, 1.404445, -0.220974], [1.442008, 1.441992, 7.920474], [1.417714, 1.421731, 15.831306], [4.326008, 1.442008, 7.920466], [4.302838, 1.464139, 15.850073], [1.409502, 4.362948, -0.222723], [1.441992, 4.325992, 7.920474], [1.418523, 4.346547, 15.829142], [4.325992, 4.326008, 7.920466], [4.302323, 4.304565, 15.848518], [0.056236, 5.766745, 1.962746], [5e-06, 5.767997, 9.900588], [-0.004778, 5.762778, 17.814831], [2.795126, 2.883526, 2.020513], [2.883995, 2.883997, 9.900588], [2.810209, 2.886175, 17.812011], [1.416771, 1.418601, 3.987097], [1.442008, 1.441992, 11.880701], [1.451365, 1.398868, 19.875616], [4.308986, 1.459312, 3.945376], [4.326008, 1.442008, 11.880709], [4.301105, 1.449753, 19.734177], [1.418054, 4.351461, 3.987489], [1.441992, 4.325992, 11.880701], [1.451518, 4.370739, 19.879159], [4.308891, 4.309388, 3.945274], [4.325992, 4.326008, 11.880709], [4.290918, 4.330732, 19.750306], [-0.026392, -0.0002, 5.944043], [-5e-06, 3e-06, 13.860823], [2.876302, 2.884203, 5.942555], [2.884005, 2.884003, 13.860823], [3.010587, 2.842813, 21.727403], [-0.025537, 0.010999, -0.007242], [0.0, 0.0, 7.92047], [0.139943, 0.000636, 15.836341], [2.884, 2.884, 7.92047], [3.018964, 2.885462, 15.839978], [0.141151, 0.002765, 3.96939], [0.0, 0.0, 11.880705], [0.118312, 0.008328, 19.800852], [3.02102, 2.886987, 3.951571], [2.884, 2.884, 11.880705], [3.027174, 2.895646, 19.796628], [2.921443, 5.77329, 1.985319], [2.884008, 5.767995, 9.900588], [2.951618, 5.772461, 17.790708], [0.040165, 2.890819, 1.982693], [-8e-06, 2.883995, 9.900588], [0.076974, 2.886893, 17.810685], [2.92396, 0.001536, 5.950382], [2.883992, 5e-06, 13.860823], [0.035566, 2.885572, 5.951732], [8e-06, 2.884005, 13.860823], [0.050437, 2.9087, 21.818953], [1.370908, 1.539579, 23.67402], [1.262268, 1.632465, 31.682079], [1.251055, 1.635934, 39.84931], [4.181969, 1.294861, 24.004419], [4.123361, 1.267643, 32.258497], [4.109684, 1.259795, 40.411353], [4.377983, 1.42272, -0.000588], [1.671643, 4.505813, 23.606891], [1.627627, 4.500357, 31.686204], [1.625139, 4.503038, 39.853151], [4.457369, 4.182475, 24.049181], [4.48872, 4.135535, 32.262622], [4.487997, 4.127784, 40.415316], [4.355839, 4.369921, -0.0031], [0.342113, 0.042065, 25.879716], [0.378104, 0.079028, 34.024227], [0.338749, 0.070992, 42.181859], [2.538418, 2.962838, 25.85485], [2.485481, 2.963028, 33.996897], [2.509727, 2.956048, 42.156478], [1.236753, 1.621839, 28.161973], [1.235959, 1.616357, 36.33492], [1.176796, 1.660294, 44.439954], [4.143363, 1.23963, 27.610585], [4.142865, 1.251535, 35.758501], [4.104997, 1.207589, 43.998843], [1.618001, 4.523658, 28.184565], [1.601318, 4.516465, 36.339045], [1.646574, 4.563508, 44.445362], [4.536967, 4.132608, 27.63293], [4.508224, 4.151643, 35.762627], [4.53905, 4.114492, 44.007128], [5.547631, 5.764587, 21.70357], [5.375599, 5.693241, 29.925715], [5.366079, 5.688972, 38.07332], [5.505703, 5.735075, 46.265169], [3.264716, 2.799143, 29.952249], [3.258702, 2.804972, 38.10065], [3.110672, 2.844314, 46.266245], [0.052009, -0.019911, 23.839046], [-0.008506, 0.0, 31.97235], [-0.020409, -0.001035, 40.124649], [2.886255, 2.87947, 23.827254], [2.875494, 2.884, 31.97235], [2.872173, 2.882538, 40.124916], [2.887213, 2.894074, 0.004789], [-0.007579, -0.001775, 27.905166], [-0.011908, 0.0, 36.048773], [-0.002757, -0.010077, 44.209068], [2.888524, 2.889652, 27.898937], [2.872092, 2.884, 36.048773], [2.844664, 2.86946, 44.210837], [2.908901, 5.655033, 25.820493], [2.904533, 5.62171, 34.006359], [2.890359, 5.618715, 42.17472], [5.750062, 2.750544, 25.844228], [5.727053, 2.73771, 34.014765], [5.725906, 2.73867, 42.182649], [2.953144, 0.067133, 21.840863], [2.847236, 0.149777, 29.935586], [2.83965, 0.14629, 38.091188], [2.873081, 0.047571, 46.299776], [0.025782, 3.028959, 29.923899], [0.017131, 3.03029, 38.082782], [-0.040847, 2.941568, 46.296526]]}}, "run_times": ["r²SCAN relaxation of a strained layer in the DFT code, 4 runs (20 atoms): 22 to 73 s each on 16 vCPUs (AMD EPYC, Intel Xeon).", "r²SCAN bands and permittivity of a strained layer in the DFT code, 2 runs (20 atoms): 56 to 128 s each on 16 vCPUs (AMD EPYC, Intel Xeon).", "r²SCAN, HSE06, dielectric-dependent hybrid and spin–orbit levels of a strained layer in the DFT code, 2 runs (20 atoms): 77 to 115 s each on 16 vCPUs (AMD EPYC).", "r²SCAN relaxation of the superlattice (120 atoms): 257 s on 16 vCPUs (AMD EPYC)."]}